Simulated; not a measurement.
{"layers_of": "CH3C", "formula": "C2H3", "series": "Only the coverage changes.", "face": "Ir(211)", "about": "Part of a network of reactions for the thermal atomic layer deposition of Ir on itself. The slab was cut from the crystal at rev-vdW-DF2's lattice (a = 3.859 Å), and is 8.5 Å thick, with its lowest 50% of atoms held. It has (111) terraces three atoms wide, between (100) steps. In rev-vdW-DF2's tests of this slab with Cl, CO and an adatom, a finer k-mesh than the energies' moved an energy of adsorption by up to 0.008 eV (0.4%), a wider cell (where the site was the same) by 0.009 eV (0.5%), and more held layers by 0.02 eV (1.2%), where the percentages are of those energies' mean size.", "method": "Plane-wave PAW DFT in our DFT code. rev-vdW-DF2 made the structures and vibrations, from starts that learned potentials proposed, and r²SCAN+rVV10, optB88-vdW and RPBE are single points on those structures. optB88-vdW is close kin to rev-vdW-DF2, so their agreement shows little. RPBE has no dispersion, so it binds large fragments too weakly, to the slab and to each other. A star marks what is adsorbed. Energies are electronic, with no zero-point energy unless they say so. PET-MAD ran with D3 dispersion. The slab is Ir72, with its lowest 36 atoms held, in a cell of 1.09 nm² by 25 Å, with a dipole correction. Its k-mesh is 2×2 shifted for structures and 3×3 shifted for energies, which are extrapolated from a Gaussian smearing of 0.2 eV. Each energy had a search for lower electronic states. rev-vdW-DF2's also tested for a magnet, and the other methods have spin only where it found one. Each layer is the lowest that was found with every copy whole and touching the slab, and with no atom of the slab over about 1.8 Å from its site. It has to repeat with the cell, so an order that doesn't fit is missed. Copies may not come within bonding distance, of about 1.25 single bonds, except by metal, Si or B atoms, or as bare P. Nothing here tests a layer against breaking up, or against a compound of the film.", "known_errors": ["Against 9 binding energies of H, O and small molecules on Ru, Rh and Ir, derived from measurements, the mean absolute error was 0.33 eV (29% of the mean size) in rev-vdW-DF2, 0.49 (43%) in r²SCAN+rVV10, 0.33 (29%) in optB88-vdW and 0.29 (25%) in RPBE. In rev-vdW-DF2, all of them were too strong. RPBE's error is mostly that of NH₃ and two alkanes, which it binds too weakly or not at all. In rev-vdW-DF2, 7 differences between them of over 0.2 eV (0.61 on average) were 25% off, and 100% had the right sign. So rev-vdW-DF2 missed our pass mark (0.2 eV and 25%, with differences under 50% off and 85% right in sign). Trends between faces are barely tested. No measured case had a halogen, a precursor or a large ligand, or was on Mo or a compound.", "Against the 7 densest layers seen in vacuum on Ru and Rh, the mean absolute error was 0.10 of a layer (17% of the mean size) in rev-vdW-DF2, 0.14 (23%) in r²SCAN+rVV10, 0.10 (17%) in optB88-vdW and 0.08 (14%) in RPBE. Ours end where one more molecule binds by under 30 kT, partly at assumed temperatures, and Cl's and Br's were 56% and 31% too dense in rev-vdW-DF2, though slow sticking may limit the measured ones. Against 2 measured falls of binding with coverage on Ru, the mean absolute error was 0.18 eV (41% of the mean size) in rev-vdW-DF2, 0.15 (34%) in r²SCAN+rVV10, 0.18 (40%) in optB88-vdW and 0.07 (16%) in RPBE. So rev-vdW-DF2 met our pass mark (20% in the layers, and 0.2 eV and 50% in the falls). No measured case was of a large ligand, or on Mo or a compound.", "For 42 random fragments and faces, a search twice as long from another seed differed by 0.010 eV a copy on average over 216 counts (4% of their mean change with coverage), and 0.24 at worst, where no atom of the slab had moved by over 0.8 Å. Where one had, it was 0.037 eV a copy on average over 69 counts (11% of their mean change with coverage), and 0.23 at worst.", "In 54 random cases with no spin in the narrower cells, VASP's r²SCAN+rVV10 gave the changes in a copy's mean energy with coverage within 0.011 eV of this program's on average (2.4% of their mean size), and 0.05 eV at worst."], "search": "At each count the learned potential PET-MAD began 48 to 96 relaxations, of ordered and random arrangements and of changes to the lowest. Another learned potential also ranked the lowest, with short anneals. DFT relaxed up to 5 of each count, and a lower one may exist.", "reaction": "2 CH4(g) → CH3C* + 2.5 H2(g)", "how_to_read": "A further copy's energy is the mean for those added since the row before. Structures have z from the clean slab's highest atom, and leave out H. Distances between copies leave out H. Only the last listed copy vibrates, with everything else still, and it needn't be a typical one.", "clean_face_in_rev-vdW-DF2": {"sides_Å": [[10.57, 0.0], [-2.11, 10.35]], "repeats_of_its_smallest_cell": 6, "work_function_eV": 5.53, "highest_atoms_Å": "Ir 5.99 0.87 -2.24; Ir 5.99 9.50 -2.24; Ir 3.88 2.59 -2.25; Ir 8.11 7.77 -2.24; Ir -0.35 6.05 -2.25; Ir 1.77 4.32 -2.24; Ir 0.00 8.63 -1.35; Ir 2.11 6.90 -1.35; Ir 0.00 0.00 -1.35; Ir 4.23 5.18 -1.35; Ir 6.34 3.45 -1.35; Ir 8.45 1.72 -1.35; Ir 2.45 9.48 -0.72; Ir 4.57 7.75 -0.72; Ir 2.45 0.85 -0.72; Ir 6.68 6.03 -0.72; Ir 8.79 4.30 -0.72; Ir 0.34 2.57 -0.72; Ir 4.87 1.65 0.00; Ir 6.98 -0.08 0.00; Ir 2.76 3.38 0.00; Ir 6.98 8.55 0.00; Ir -1.47 6.83 0.00; Ir 0.64 5.10 0.00"}, "layers": [{"copies": 1, "per_nm²": 0.9, "each_further_copy_eV": {"rev-vdW-DF2": 0.73, "r²SCAN+rVV10": 0.8, "optB88-vdW": 0.78, "RPBE": 1.37, "range": "0.64 eV, 70% of their mean size (0.07 eV without RPBE)", "signs": "agree"}, "in_rev-vdW-DF2": {"copies_by_their_bonds": {"C to 3 Ir": 1}, "bonds_to_the_slab_Å": {"C–Ir": "2.01 to 2.05"}, "mean_bader_charge_e": -0.25, "work_function_eV": 5.14, "largest_move_of_a_slab_atom_Å": 0.09, "the_last_copy's_wavenumbers_cm-1": "130 145 151 394 412 456 953 961 1095 1327 1399 1400 2918 2986 2991", "structure_Å": "C -1.06 5.17 1.02; C -1.38 4.79 2.43"}}, {"copies": 3, "per_nm²": 2.7, "each_further_copy_eV": {"rev-vdW-DF2": 0.79, "r²SCAN+rVV10": 0.85, "optB88-vdW": 0.83, "RPBE": 1.46, "range": "0.67 eV, 68% of their mean size (0.06 eV without RPBE)", "signs": "agree"}, "mean_of_all_copies_eV": {"rev-vdW-DF2": 0.77, "r²SCAN+rVV10": 0.83, "optB88-vdW": 0.81, "RPBE": 1.43}, "in_rev-vdW-DF2": {"copies_by_their_bonds": {"C to 3 Ir": 2, "C to 2 Ir": 1}, "bonds_to_the_slab_Å": {"C–Ir": "1.93 to 2.06"}, "to_the_nearest_other_copy_Å": "3.36", "mean_bader_charge_e": -0.23, "work_function_eV": 4.51, "largest_move_of_a_slab_atom_Å": 0.19, "the_last_copy_is_bonded": "C to 3 Ir", "the_last_copy's_wavenumbers_cm-1": "147 159 163 390 416 477 958 973 1101 1327 1401 1403 2915 2978 2987", "structure_Å": "C 8.60 8.38 1.31; C 9.22 9.14 2.41; C 9.52 5.15 1.03; C 9.18 4.69 2.42; C 5.26 8.63 1.03; C 4.88 8.21 2.42"}}, {"copies": 4, "per_nm²": 3.7, "each_further_copy_eV": {"rev-vdW-DF2": 0.89, "r²SCAN+rVV10": 1.0, "optB88-vdW": 0.92, "RPBE": 1.52, "range": "0.63 eV, 58% of their mean size (0.11 eV without RPBE)", "signs": "agree"}, "mean_of_all_copies_eV": {"rev-vdW-DF2": 0.8, "r²SCAN+rVV10": 0.87, "optB88-vdW": 0.84, "RPBE": 1.45}, "in_rev-vdW-DF2": {"copies_by_their_bonds": {"C to 3 Ir": 3, "C to 2 Ir": 1}, "bonds_to_the_slab_Å": {"C–Ir": "1.93 to 2.07"}, "to_the_nearest_other_copy_Å": "3.26 to 3.92", "mean_bader_charge_e": -0.26, "work_function_eV": 4.23, "largest_move_of_a_slab_atom_Å": 0.19, "the_last_copy_is_bonded": "C to 3 Ir", "the_last_copy's_wavenumbers_cm-1": "149 160 164 386 411 474 957 974 1103 1324 1402 1403 2907 2973 2981", "structure_Å": "C 3.14 1.74 1.04; C 2.74 1.32 2.42; C 9.53 5.20 1.03; C 9.22 4.82 2.45; C 6.34 1.29 1.43; C 6.75 1.79 2.76; C 5.31 8.60 1.04; C 4.97 8.13 2.42"}}, {"copies": 5, "per_nm²": 4.6, "each_further_copy_eV": {"rev-vdW-DF2": 0.93, "r²SCAN+rVV10": 0.99, "optB88-vdW": 0.93, "RPBE": 1.58, "range": "0.65 eV, 59% of their mean size (0.06 eV without RPBE)", "signs": "agree"}, "mean_of_all_copies_eV": {"rev-vdW-DF2": 0.83, "r²SCAN+rVV10": 0.9, "optB88-vdW": 0.86, "RPBE": 1.48}, "in_rev-vdW-DF2": {"copies_by_their_bonds": {"C to 3 Ir": 3, "C to 2 Ir": 2}, "bonds_to_the_slab_Å": {"C–Ir": "1.93 to 2.07"}, "to_the_nearest_other_copy_Å": "3.23 to 3.24", "mean_bader_charge_e": -0.25, "work_function_eV": 3.94, "largest_move_of_a_slab_atom_Å": 0.19, "the_last_copy_is_bonded": "C to 2 Ir", "the_last_copy's_wavenumbers_cm-1": "61 75 164 338 453 512 918 991 1172 1312 1385 1409 2909 2969 2996", "structure_Å": "C 9.54 5.15 1.05; C 9.23 4.70 2.44; C 5.27 8.61 1.05; C 4.87 8.12 2.41; C 3.14 1.75 1.05; C 2.76 1.36 2.44; C 6.32 1.28 1.44; C 6.70 1.75 2.79; C 8.45 8.18 1.44; C 8.83 8.64 2.79"}}, {"copies": 6, "per_nm²": 5.5, "each_further_copy_eV": {"rev-vdW-DF2": 0.98, "r²SCAN+rVV10": 1.04, "optB88-vdW": 0.98, "RPBE": 1.64, "range": "0.66 eV, 57% of their mean size (0.06 eV without RPBE)", "signs": "agree"}, "mean_of_all_copies_eV": {"rev-vdW-DF2": 0.85, "r²SCAN+rVV10": 0.92, "optB88-vdW": 0.88, "RPBE": 1.5}, "in_rev-vdW-DF2": {"copies_by_their_bonds": {"C to 2 Ir": 3, "C to 3 Ir": 3}, "bonds_to_the_slab_Å": {"C–Ir": "1.93 to 2.07"}, "to_the_nearest_other_copy_Å": "3.21 to 3.22", "mean_bader_charge_e": -0.25, "work_function_eV": 3.68, "largest_move_of_a_slab_atom_Å": 0.19, "the_last_copy_is_bonded": "C to 3 Ir", "the_last_copy's_wavenumbers_cm-1": "165 167 201 406 419 492 965 983 1111 1322 1404 1406 2900 2963 2972", "structure_Å": "C 2.09 4.72 1.45; C 2.45 5.16 2.82; C -2.13 8.17 1.45; C -1.77 8.61 2.82; C 3.16 1.71 1.06; C 2.78 1.25 2.43; C 5.27 8.62 1.06; C 4.90 8.15 2.43; C 6.32 1.27 1.45; C 6.68 1.71 2.82; C -1.07 5.16 1.06; C -1.44 4.70 2.43"}}, {"copies": 8, "per_nm²": 7.3, "each_further_copy_eV": {"rev-vdW-DF2": 1.34, "r²SCAN+rVV10": 1.42, "optB88-vdW": 1.38, "RPBE": 2.43, "range": "1.09 eV, 66% of their mean size (0.08 eV without RPBE)", "signs": "agree"}, "mean_of_all_copies_eV": {"rev-vdW-DF2": 0.97, "r²SCAN+rVV10": 1.05, "optB88-vdW": 1.0, "RPBE": 1.73}, "in_rev-vdW-DF2": {"copies_by_their_bonds": {"C to 3 Ir": 5, "C to 2 Ir": 3}, "bonds_to_the_slab_Å": {"C–Ir": "1.93 to 2.17"}, "to_the_nearest_other_copy_Å": "3.05 to 3.09", "mean_bader_charge_e": -0.26, "work_function_eV": 3.5, "largest_move_of_a_slab_atom_Å": 0.35, "the_last_copy_is_bonded": "C to 3 Ir", "the_last_copy's_wavenumbers_cm-1": "153 215 252 338 456 528 967 983 1120 1329 1411 1412 2932 2986 3004", "structure_Å": "C 2.14 4.72 1.46; C 2.48 5.10 2.85; C -2.14 8.22 1.46; C -1.84 8.64 2.84; C 3.07 1.70 1.09; C 2.62 1.27 2.44; C 5.28 8.53 1.09; C 4.94 7.99 2.44; C 5.95 0.82 1.57; C 5.89 0.74 3.05; C 9.25 2.43 0.42; C 9.24 1.93 1.82; C 6.87 4.38 0.42; C 6.38 4.26 1.82; C -0.87 5.40 1.26; C -1.03 5.22 2.73"}}, {"copies": 9, "per_nm²": 8.2, "each_further_copy_eV": {"rev-vdW-DF2": 1.61, "r²SCAN+rVV10": 1.67, "optB88-vdW": 1.66, "RPBE": 2.8, "range": "1.19 eV, 61% of their mean size (0.06 eV without RPBE)", "signs": "agree"}, "mean_of_all_copies_eV": {"rev-vdW-DF2": 1.04, "r²SCAN+rVV10": 1.12, "optB88-vdW": 1.08, "RPBE": 1.85}, "in_rev-vdW-DF2": {"copies_by_their_bonds": {"C to 3 Ir": 6, "C to 2 Ir": 3}, "bonds_to_the_slab_Å": {"C–Ir": "1.92 to 2.17"}, "to_the_nearest_other_copy_Å": "2.95 to 3.11", "mean_bader_charge_e": -0.27, "work_function_eV": 3.41, "largest_move_of_a_slab_atom_Å": 0.37, "the_last_copy_is_bonded": "C to 2 Ir", "the_last_copy's_wavenumbers_cm-1": "105 144 203 344 452 527 913 995 1168 1313 1386 1411 2910 2964 2986", "structure_Å": "C 7.32 6.84 1.09; C 6.89 6.35 2.43; C 2.91 7.61 0.43; C 2.92 7.12 1.84; C 9.05 2.62 0.38; C 8.60 2.52 1.80; C 5.40 0.22 1.28; C 5.17 0.07 2.75; C 1.19 3.46 1.21; C 1.10 3.05 2.64; C 6.15 9.60 1.55; C 6.26 9.61 3.03; C -0.34 6.06 1.58; C -0.39 6.04 3.06; C 0.50 9.57 0.43; C -0.01 9.47 1.83; C 4.27 3.08 1.43; C 4.62 3.51 2.80"}}, {"copies": 10, "per_nm²": 9.1, "each_further_copy_eV": {"rev-vdW-DF2": 2.56, "r²SCAN+rVV10": 2.62, "optB88-vdW": 2.65, "RPBE": 3.98, "range": "1.42 eV, 48% of their mean size (0.09 eV without RPBE)", "signs": "agree"}, "mean_of_all_copies_eV": {"rev-vdW-DF2": 1.2, "r²SCAN+rVV10": 1.27, "optB88-vdW": 1.23, "RPBE": 2.06}, "in_rev-vdW-DF2": {"copies_by_their_bonds": {"C to 3 Ir": 7, "C to 2 Ir": 3}, "bonds_to_the_slab_Å": {"C–Ir": "1.93 to 2.18"}, "to_the_nearest_other_copy_Å": "2.73 to 3.06", "mean_bader_charge_e": -0.27, "work_function_eV": 3.3, "largest_move_of_a_slab_atom_Å": 0.33, "the_last_copy_is_bonded": "C to 3 Ir", "the_last_copy's_wavenumbers_cm-1": "233 361 415 434 459 535 957 991 1134 1319 1407 1425 2978 3043 3087", "structure_Å": "C 5.49 8.80 1.28; C 5.41 8.54 2.75; C 6.99 4.24 0.44; C 6.75 3.86 1.85; C 9.30 2.39 0.39; C 9.44 1.82 1.77; C 2.60 7.87 0.39; C 2.01 7.89 1.77; C 1.81 4.31 1.58; C 1.84 4.23 3.06; C 9.64 5.41 1.28; C 9.40 5.28 2.75; C -2.07 8.25 1.46; C -1.76 8.63 2.86; C 3.07 1.60 1.10; C 2.65 1.09 2.44; C 5.97 0.91 1.58; C 5.89 0.92 3.06; C 4.87 5.97 0.44; C 4.54 5.65 1.85"}}, {"copies": 12, "per_nm²": 11.0, "each_further_copy_eV": {"rev-vdW-DF2": 3.09, "r²SCAN+rVV10": 3.19, "optB88-vdW": 3.16, "RPBE": 4.41, "range": "1.32 eV, 38% of their mean size (0.10 eV without RPBE)", "signs": "agree"}, "mean_of_all_copies_eV": {"rev-vdW-DF2": 1.51, "r²SCAN+rVV10": 1.59, "optB88-vdW": 1.55, "RPBE": 2.46}, "in_rev-vdW-DF2": {"copies_by_their_bonds": {"C to 3 Ir": 8, "C to 2 Ir": 4}, "bonds_to_the_slab_Å": {"C–Ir": "1.91 to 2.18"}, "to_the_nearest_other_copy_Å": "2.75 to 2.92", "mean_bader_charge_e": -0.27, "work_function_eV": 3.0, "largest_move_of_a_slab_atom_Å": 0.45, "the_last_copy_is_bonded": "C to 3 Ir", "the_last_copy's_wavenumbers_cm-1": "303 325 395 464 491 517 955 979 1124 1314 1423 1432 2964 3020 3035", "structure_Å": "C 0.59 9.53 0.36; C 0.22 9.38 1.77; C 9.16 2.51 0.35; C 8.86 2.12 1.73; C 1.91 4.62 1.65; C 1.99 4.81 3.13; C 4.19 2.73 1.67; C 4.37 2.79 3.15; C 6.14 9.80 1.65; C 6.22 9.98 3.13; C -0.91 5.29 1.25; C -1.00 5.08 2.72; C 8.42 7.91 1.67; C 8.59 7.97 3.15; C 3.32 10.47 1.25; C 3.23 10.25 2.72; C 6.94 4.36 0.36; C 6.57 4.20 1.77; C 2.82 7.69 0.35; C 2.51 7.30 1.73; C 5.78 7.12 0.87; C 5.41 6.85 2.28; C 1.55 1.95 0.87; C 1.19 1.67 2.28"}}, {"copies": 14, "per_nm²": 12.8, "each_further_copy_eV": {"rev-vdW-DF2": 5.61, "r²SCAN+rVV10": 5.76, "optB88-vdW": 5.79, "RPBE": 7.13, "range": "1.52 eV, 25% of their mean size (0.18 eV without RPBE)", "signs": "agree"}, "mean_of_all_copies_eV": {"rev-vdW-DF2": 2.1, "r²SCAN+rVV10": 2.18, "optB88-vdW": 2.16, "RPBE": 3.12}, "in_rev-vdW-DF2": {"copies_by_their_bonds": {"C to 3 Ir": 8, "C to 2 Ir": 4, "C to 4 Ir": 2}, "bonds_to_the_slab_Å": {"C–Ir": "1.92 to 2.23"}, "to_the_nearest_other_copy_Å": "2.79 to 2.88", "mean_bader_charge_e": -0.3, "work_function_eV": 2.79, "largest_move_of_a_slab_atom_Å": 0.6, "the_last_copy_is_bonded": "C to 3 Ir", "the_last_copy's_wavenumbers_cm-1": "339 383 459 473 489 527 952 991 1184 1315 1430 1447 3134 3196 3242", "structure_Å": "C 5.34 0.11 1.23; C 5.29 0.09 2.73; C -0.16 6.43 1.84; C -0.12 6.63 3.34; C 9.22 0.39 0.21; C 9.56 0.78 1.60; C 4.31 2.80 1.65; C 4.66 2.90 3.11; C 7.90 5.50 0.94; C 7.68 5.39 2.43; C 2.12 4.67 1.80; C 2.27 4.82 3.29; C 5.36 8.66 1.22; C 5.32 8.48 2.71; C -0.44 3.76 1.05; C -0.55 3.53 2.56; C 5.02 5.89 0.28; C 5.00 5.54 1.69; C 6.99 2.19 0.19; C 7.31 2.62 1.57; C 0.56 9.55 0.29; C 0.30 9.37 1.72; C 8.21 8.25 1.66; C 8.24 8.61 3.12; C 1.73 1.95 0.95; C 1.84 1.66 2.43; C 2.76 7.71 0.37; C 2.59 7.52 1.82"}}], "denser_layers": "The search stopped once further copies bound over 3.5 eV more weakly than a lone one on PET-MAD. Beyond 12 in the cell further copies bind over 3.5 eV more weakly than a lone one in rev-vdW-DF2, so those rows are forced packings. A real layer may saturate well before that.", "whether_the_methods_agree_on_further_copies": {"margin_eV": 0.05, "on_each_member's_sign": {"agree": 10, "disagree": 0}, "on_each_pair's_order": {"agree": 41, "disagree": 0, "too_close_to_tell": 4}}, "run_times": ["a search for a fragment's layers with the learned potential PET-MAD (142 atoms): 4,947 s on 16 vCPUs (AMD EPYC).", "anneals by molecular dynamics, and relaxations with a learned potential, and not DFT, 10 runs (77 to 142 atoms): 66 to 89 s each on one shared H100.", "relaxations with a learned potential, and not DFT, 10 runs (77 to 142 atoms): 1 to 2 s each on one shared H100.", "rev-vdW-DF2 relaxation of a slab in our DFT code, 40 runs (72 to 142 atoms): 37 to 875 s each on 16 vCPUs (AMD EPYC, Intel Xeon).", "rev-vdW-DF2 single point on a slab in our DFT code, with a search for lower electronic states, 12 runs (72 to 142 atoms): 23 to 529 s each on 16 vCPUs (AMD EPYC).", "r²SCAN+rVV10 single point on a slab in our DFT code, with a search for lower electronic states, 11 runs (72 to 142 atoms): 120 to 293 s each on 16 vCPUs (AMD EPYC).", "optB88-vdW single point on a slab in our DFT code, with a search for lower electronic states, 11 runs (72 to 142 atoms): 44 to 83 s each on 16 vCPUs (AMD EPYC).", "RPBE single point on a slab in our DFT code, with a search for lower electronic states, 11 runs (72 to 142 atoms): 37 to 101 s each on 16 vCPUs (AMD EPYC, Intel Xeon).", "rev-vdW-DF2 force constants of an adsorbate by finite differences in our DFT code, 10 runs (77 to 142 atoms): 466 to 789 s each on 16 vCPUs (AMD EPYC)."]}